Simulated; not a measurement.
{"formula": "Ce(IO3)2F2", "space_group": "Pna2_1", "property": "effective masses", "method": {"name": "r²SCAN without spin–orbit coupling or phonons, as the bare bands' conductivity masses, averaged over each edge's carriers at 300 K", "program": "The DFT code and BoltzTraP2 26.3.1"}, "notes": ["A carrier's mass is the harmonic mean over directions.", "The distance to the next band is the least at one k-point, among the states within 0.1 eV of the edge.", "A density-of-states mass gives the effective density of states at 300 K, and can lie under the conductivity mass where a band isn't parabolic.", "Spin–orbit coupling on its heavy atoms can change the masses markedly.", "Values are capped at 50 mₑ. A heavier mass is only rough, and the interpolation's noise can make it far too light.", "Coordinates of k are in the reciprocal axes of the conventional cell.", "The remaining notes are on the crystal's structure and ground state.", "The gap in r²SCAN is typically 20 to 30% too narrow, by our tests.", "With spin–orbit coupling a gap in r²SCAN is usually too narrow, so it needn't be nearer the real one than the gap without."], "caution": "Some of these results are doubtful; see the notes after them.", "structure": {"cell": {"a": 8.132, "b": 6.918, "c": 11.896}, "sites": [["Ce", "4a", 0.1816, 0.1197, 0], ["I", "4a", 0.085, 0.6256, 0.1427], ["I", "4a", 0.2017, 0.1616, 0.3277], ["O", "4a", -0.0016, 0.9393, 0.8511], ["O", "4a", 0.0486, 0.8711, 0.0912], ["O", "4a", 0.1269, 0.4534, 0.6398], ["O", "4a", 0.1584, 0.2627, 0.1879], ["O", "4a", 0.169, 0.5208, 0.0163], ["O", "4a", 0.1702, 0.3878, 0.403], ["F", "4a", 0.0717, 0.7662, 0.507], ["F", "4a", 0.1997, 0.2631, 0.8424]], "relaxed_in": "r²SCAN", "starting_structure": "a measured one from the Crystallography Open Database"}, "values": {"electron_mass_mₑ": "over 50", "electron_masses_by_direction_mₑ": {"along a": 27, "along b": "over 50", "along c": "over 50"}, "electron_density_of_states_mass_mₑ": 29, "effective_density_of_conduction_states_at_300_K_per_cm3": 4e+21, "conduction_bottom_at": "zone-boundary point k = (0, 0.5, 0)", "distance_to_the_next_conduction_band_eV": 0.0, "hole_mass_mₑ": 5.1, "hole_masses_by_direction_mₑ": {"along a": 2.4, "along c": 7.8, "along b": 21}, "hole_density_of_states_mass_mₑ": 6.4, "effective_density_of_valence_states_at_300_K_per_cm3": 4.1e+20, "valence_top_at": "Γ", "distance_to_the_next_valence_band_eV": 0.0}, "ground_state": {"method": "r²SCAN", "program": "dft", "energy_above_hull_meV_per_atom": 0, "magnetic_order": "none"}, "notes_on_the_results": {"notes": ["Electrons, whose edge lies at the zone-boundary point k = (0, 0.5, 0): 27.3 mₑ along a, 160 along b and 490 along c, with a harmonic mean of 67. Their density-of-states mass, with all bands and valleys, is 29.3 mₑ. Two bands meet at the edge, to within 5 meV.", "HSE06 puts the conduction bottom near k = (0, 0.2, 0), so the electrons' masses may differ from these.", "HSE06 puts the valence top near k = (0, 0.2, 0), so the holes' masses may differ from these.", "With spin–orbit coupling the valence top is at a point near k = (0, 0.17, 0), so the holes' masses may differ from these.", "The gap of these bands, 1.59 eV, is well under HSE06's with spin–orbit coupling, 2.68, so their edges may be other states than the real ones, or have other shapes.", "The conduction band may be cerium's 4f, which r²SCAN misplaces.", "The remaining notes are on the crystal's structure and ground state.", "The ground state's band edges weren't searched for again with spin–orbit coupling, so its gap with that may be too wide."], "on_the_method": {"known_error": "We have no test on bands as narrow as its electrons' and holes', whose masses depend strongly on the functional, and whose real carriers often hop as small polarons."}}, "run_times": {"this_property": ["r²SCAN single point with band energies, 5 runs (44 atoms, 18 k-points): from 25 s (bands at 24 k-points) to 4.6 min (bands at 320 k-points) on 16 vCPUs (AMD EPYC), summing to 12 min.", "r²SCAN single point with band energies (44 atoms, 18 k-points, bands at 1 k-point): 37 s on 4 vCPUs (AMD EPYC).", "BoltzTraP2, band interpolation and Boltzmann transport (44 atoms, 38 bands, 167 irreducible k-points): 8 s on 4 vCPUs (AMD EPYC).", "Together these used 3.2 vCPU-hours."]}}